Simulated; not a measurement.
{"formula": "SrMo(BO3)2", "space_group": "R-3", "property": "relaxed structure and formation energy", "method": {"name": "r²SCAN+U (U = 2.7 eV on Mo)", "program": "our DFT code", "known_error": "On oxides and halides with a U in our tests, it missed measured formation enthalpies by 0.03 eV per atom and volumes by 1% on average. Its competing phases and elements may have used any of our builds. Put on one zero, their energies agreed within 0.13 meV per atom in nine of ten, but about one magnetic run in fifty ended in another state."}, "notes": ["The hull is built from a list of measured and predicted phases of these elements, in the same method. Most of those were relaxed by a learned potential and then loosely by DFT, which in a few left the potential's cell as it was.", "The energies of the metals with a U, and of O₂, F₂ and Cl₂, each have a shift that is fitted to measured formation enthalpies.", "The formation energy is relative to fcc Sr (ferromagnetic in r²SCAN, unlike the real metal; the moments lower that metal by about 8 meV per Sr atom), Mo's fitted energy, α-rhombohedral B and O₂'s fitted energy.", "Our list of phases has no other structure of this formula, so none was compared.", "In r²SCAN+U, our DFT code puts Mo₂O₃, of which our lists have no measured sample, 0.2 eV per Mo below a mixture of Mo and MoO₂, with the metal at its fitted energy. VASP, whose U acts on other orbitals, puts it 0.1 eV above. So the energy of a reaction in which trivalent Mo changes its valence is unsure by a few tenths of an eV per Mo, which can bear on the energy above the hull. The U also works against Mo–Mo bonds, and removes the pairs of MoO₂'s measured structure.", "The gap in r²SCAN+U may be too narrow, but a U on Mo or W can also open a gap in a crystal that is really a metal.", "r²SCAN+U can choose the wrong magnetic order, or give one to a crystal that really has none."], "caution": "Some of these results are doubtful; see the notes after them.", "values": {"formation_energy_eV_per_atom": -2.695, "energy_above_hull_meV_per_atom": 39, "band_gap_eV": 1.4, "gap_is_direct": false, "least_direct_gap_eV": 1.76, "density_g_per_cm3": 4.25, "volume_Å3_per_atom": 11.78, "magnetic_order": "ferromagnetic", "kind_of_order_is_decided_in_this_method": false, "net_moment_μB_per_formula_unit": 2.0, "dimensions_of_bonding": 3, "is_polar": false, "nearest_neighbours_Å": {"B–O": 1.38, "Mo–O": 2.04, "Sr–O": 2.53}, "neighbours": {"Sr": "6 O at 2.53 Å [SrO₆ octahedron, angles 85 to 95°; 6 more O at 3.37 Å]", "Mo": "6 O at 2.04 Å [MoO₆ octahedron]", "B": "3 O at 1.38 Å", "O": "1 B at 1.38 Å, 1 Mo at 2.04 Å (B–O–Mo 127°) and 1 Sr at 2.53 Å"}, "shortest_distances_of_other_pairs_Å": {"Sr–Mo": 3.99}, "lowest_mixture_of_other_formulas": [{"formula": "SrB2O4", "space_group": "P2_1/c", "share_of_atoms": 0.467, "formation_energy_eV_per_atom": -3.008, "structure_is_by_analogy": true}, {"formula": "MoBO3", "space_group": "R-3c", "share_of_atoms": 0.333, "formation_energy_eV_per_atom": -2.383, "structure_is_by_analogy": true}, {"formula": "SrMoO4", "space_group": "I4_1/a", "share_of_atoms": 0.2, "formation_energy_eV_per_atom": -2.678, "structure_is_from": "the Materials Project"}], "energy_above_that_mixture_meV_per_atom": 39}, "structure": {"cell": {"a": 4.938, "c": 16.734}, "sites": [["Sr", "3a", 0, 0, 0], ["Mo", "3b", 0, 0, 0.5], ["B", "6c", 0, 0, 0.2363], ["O", "18f", 0.034, 0.4151, 0.9053]], "relaxed_in": "r²SCAN+U (U = 2.7 eV on Mo)", "before_relaxation": {"source": "a calculated one from the Alexandria database", "space_group": "R-3", "cell": {"a": 4.992, "c": 16.996}, "sites": [["Sr", "3a", 0, 0, 0], ["Mo", "3b", 0, 0, 0.5], ["B", "6c", 0, 0, 0.2365], ["O", "18f", 0.0353, 0.4153, 0.9056]]}}, "notes_on_the_results": {"notes": ["A learned potential took the relaxation's first steps, and DFT finished it. Its relaxation looked for no distortion of lower symmetry, except any that an order of spins or orbitals brings. A separate calculation of its harmonic phonons, in the same method, gave an imaginary mode. That may mean that the crystal would distort at 0 K, but in a metal or a magnet it can also be only an error of that calculation. These values are for the structure as given.", "Through its 6 O, Sr shares corners with 6 Mo and 6 B. Through its 6 O, Mo shares corners with 6 Sr and 6 B. Through its 3 O, B shares corners with 3 Sr and 3 Mo.", "The SrB₂O₄ in the mixture lies 7 meV per atom below a measured form, which is in space group Pbcn (COD 2004652).", "The magnetic order is undecided, since the lowest states are too close to rank with confidence.", "The gap depends on the order: in r²SCAN+U and on the same k-points, another state, with opposed spins and no net moment, has a gap that is 0.10 eV wider.", "Occupations of the d shells' natural orbitals, out of 1 for each spin, with U = 2.7 eV on Mo: Mo, majority 0.98 × 2, 0.34 × 2, 0.24 and minority 0.31 × 2, 0.18, 0.13 × 2.", "The electrons with a U may settle in several states, and this is the lowest that a search found in this cell.", "The band gap is indirect, from the zone-boundary point k = (0.5, 0, 0.5) to Γ. Both edges of the gap belong to the majority spin. The least direct gap within one spin lies at a point near k = (0.31, 0, 0.44). Here k is in the reciprocal axes of the conventional cell."]}, "run_times": {"relaxation_and_ground_state": ["The learned potential PET-MAD, first guess at the structure, which DFT may not use (10 atoms): 13 s on 4 vCPUs (AMD EPYC).", "Our DFT code, r²SCAN+U single point, 11 runs (spin-polarised): from 7 s (10 atoms, 81 k-points) to 17 s (10 atoms, 320 k-points) on 4 vCPUs (AMD EPYC), summing to 1.7 min.", "Our DFT code, r²SCAN+U single point, 6 runs (spin-polarised): from 7 s (20 atoms, 64 k-points, light settings) to 59 s (40 atoms, 128 k-points) on 16 vCPUs (AMD EPYC), summing to 2.1 min.", "Our DFT code, r²SCAN+U search for the lowest filling of the orbitals, 2 runs (10 atoms, 25 k-points, spin-polarised, light settings): 5 to 25 s each on 4 vCPUs (AMD EPYC).", "Our DFT code, r²SCAN+U relaxation (10 atoms, 81 k-points, spin-polarised, 7 steps): 7 s on 16 vCPUs (AMD EPYC).", "Our DFT code, r²SCAN+U single point (10 atoms, 81 k-points, light settings): 5 s on 4 vCPUs (AMD EPYC).", "Our DFT code, r²SCAN+U single point with band energies, 2 runs (10 atoms, 8×8×8 k-mesh, spin-polarised): 10 s (bands at 138 k-points) and 13 s (bands at 54 k-points) on 16 vCPUs (AMD EPYC).", "Together these used 52 vCPU-minutes."]}}